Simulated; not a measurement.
{"formula": "TiMoGe", "space_group": "Pnma", "property": "optical response and colour of a metal", "method": {"name": "r²SCAN", "program": "dft", "known_error": "In our tests on 21 metals, its reflectance near 633 nm missed the measured one by 4 percentage points in the median, but by 19 to 28 in copper, TiN and AuAl₂, and in an earlier test by 38 in VN."}, "notes": ["The spectrum is that of independent particles, without local fields or spin–orbit coupling. The free electrons' damping isn't calculated, but taken as 0.1 eV. The transitions between bands are smeared by 0.1 eV, and their lifetimes, which would smooth peaks and dips, are left out.", "A reflectance is a flat surface's at normal incidence, and the colour is that of its mirror reflection in daylight. They and ε are means over polarisations. The film is free-standing and has that mean ε, and the sunlight is AM1.5G. The sphere is far smaller than the wavelength, and a value for a range is a mean over photon energy. The dip is the lowest clear local minimum from 390 to 750 nm, and its place is only rough.", "The lowest plasmon is taken as the first energy at which ε₁ rises through zero with an ε₂ under 2, or under 5 if that zero is sharp. The strongest peak of energy loss can lie far higher. Over 8 eV ε₁ often grazes zero, so the plasmon can be many eV wide, and another zero could have counted. Its energy hasn't been tested against measurement."], "structure": {"cell": {"a": 6.779, "b": 3.399, "c": 8.214}, "sites": [["Ti", "4c", 0.0545, 0.25, 0.1684], ["Mo", "4c", 0.1323, 0.25, 0.5643], ["Ge", "4c", 0.2419, 0.25, 0.8617]], "relaxed_in": "r²SCAN", "starting_structure": "a calculated one from the Open Quantum Materials Database"}, "values": {"unscreened_plasma_energy_of_free_electrons_eV": 3.23, "least_unscreened_plasma_energy_over_polarisations_eV": 2.92, "polarisation_of_plasmon_and_onset": "along a", "lowest_plasmon_eV": 20.26, "interband_onset_eV": null, "reflectance_percent": {"450 nm": 51, "550 nm": 54, "633 nm": 55, "650 nm": 55}, "permittivity_at_633_nm": {"ε1": 5.6, "ε2": 27}, "dip_in_reflectance": {"wavelength_nm": 450, "reflectance_percent": 51}, "interband_ε2": {"0.5 eV": 70, "0.75 eV": 39, "1 eV": 34, "1.25 eV": 26, "1.5 eV": 26, "2 eV": 26, "3 eV": 21, "5 eV": 8.9}, "colour_CIELAB": {"L*": 78, "a*": 1, "b*": 3, "C*": 3}, "sunlight_absorbed_by_an_opaque_piece_percent": 44, "daylight_through_a_10_nm_film_percent": 19, "width_of_hyperbolic_range_eV": 0.0, "absorption_of_a_small_sphere_in_water_um2_per_um3": {"400 to 700 nm": 11, "700 to 1350 nm": 4.5}, "mean_interband_ε2_from_800_to_2500_nm": 35}, "ground_state": {"method": "r²SCAN", "program": "dft", "energy_above_hull_meV_per_atom": 0, "magnetic_order": "none"}, "notes_on_the_results": {"notes": ["The free electrons' plasma energy is 3.23 eV (3.4 along a, 2.9 along b and 3.3 along c). The plasmon is given for light polarised along a, where the crystal conducts best. That polarisation's ε₁ first rises through zero at 1.22 eV, but with an ε₂ of 29 that is too damped to count as a plasmon. The lowest zero that is sharp, or has little loss, is the plasmon at 20.26 eV.", "Up to 8 eV, the mean ε₂ of the transitions between bands has a local peak of 11 at 5.7 eV. For light polarised along a, the ε₂ of the transitions between bands is already over 1 at 0.3 eV, the lowest energy that is looked at, so no onset is given. A clear window, in which it stays under 1 just above the plasmon, is looked for only where the plasmon lies under 5 eV.", "The absorption of a small sphere of it in water has no strong, clear peak between 0.5 and 5 eV, but rises to 51 μm² per μm³ by 5 eV. The sphere's plasmon needs ε₁ near −3.5 and a small ε₂.", "From 5.16 eV to 5.72 eV, ε₁ is negative for one polarisation and positive for another, and that is the widest of several such stretches. But to count as hyperbolic it has to be larger in size than ε₂ in both, and no such range is 0.05 eV wide. Within that stretch it comes nearest at 5.48 eV, where ε is −1.9 + 11i along a, 1.2 + 9.1i along b and 1.2 + 10i along c."]}, "run_times": {"this_property": ["r²SCAN single point with independent-particle optics (12 atoms, 320 k-points, 160-point k-mesh for the optics, 182 bands, k·p interpolation between the k-points): 2.2 min on 4 vCPUs (AMD EPYC)."]}}